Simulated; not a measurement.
{"formula": "TlSc3(BO3)4", "space_group": "R32", "property": "lattice thermal conductivity", "of": {"temperature_K": 600}, "method": {"name": "the phonons' Boltzmann equation with three-phonon, four-phonon and isotope scattering, and wave-like tunnelling between branches, on forces from r²SCAN", "program": "The DFT code, phono3py 4.13 and FourPhonon 1.3, with our own scripts for the force constants", "known_error": "In our test of r²SCAN near 300 K on 7 crystals with such strongly damped phonons, it was typically a factor of 1.4 from the measured value, and mostly too low."}, "notes": ["The crystal is taken as perfectly ordered, and any mixing of its elements on one kind of site, as in a solid solution, would usually lower the conductivity, and greatly if their masses differ widely.", "The conductivity is a mean over directions, for the perfect lattice as it is at 0 K, whether or not that survives to this temperature.", "The force constants were fitted to the forces in 70 randomly displaced supercells, with Born charges found by perturbation theory with r²SCAN.", "The strongest bonds set the cubic forces' share, which says little of a loosely held atom.", "The carriers' medians are weighted by the heat that each mode carries, and that of the free path needn't be the product of the other two. These medians follow whichever modes still carry the heat, so more scattering can raise them.", "Branches are counted from the lowest at each wavevector.", "The phonons' mesh has 375 wavevectors, and a listed mode's share of the heat is that of all its equivalent wavevectors together. The modes nearest Γ also stand for the longer waves that the mesh misses, so their shares, and those of the lowest frequencies, depend on the mesh. The four-phonon rates are sampled at random, so the lifetime and share of a mode that is scattered mostly that way can be far off.", "Tunnelling between branches is in the conductivity, and is left out of the shares of the heat and of the medians.", "An element's sites are numbered in the order in which the structure lists them.", "Wavevectors q are in the reciprocal axes of the conventional cell.", "The vibrations are calculated without spin–orbit coupling, which can shift them with such heavy atoms.", "The remaining notes are on the crystal's structure and ground state.", "The gap in r²SCAN is typically 20 to 30% too narrow, by our tests."], "caution": "Some of these results are doubtful; see the notes after them.", "values": {"conductivity_W_per_m_K": 2.1, "conductivity_by_axis_W_per_m_K": {"a": 2.1, "b": 2.1, "c": 2.2}, "isotopically_pure_conductivity_W_per_m_K": 2.1, "conductivity_in_100_nm_grains_W_per_m_K": 2.0, "conductivity_by_axis_within_one_100_nm_grain_W_per_m_K": {"a": 1.9, "b": 1.9, "c": 2.0}, "frequency_below_which_heat_is_carried_in_100_nm_grains_cm-1": {"50%": 116, "90%": 348}, "percent_of_heat_by_the_lowest_three_branches_in_100_nm_grains": 41, "lattice_thermal_diffusivity_mm2_per_s": 0.65, "isochoric_heat_capacity_MJ_per_m3_K": 3.26, "heat_carriers": {"median_free_path_nm": 2.9, "median_speed_km_per_s": 2.8, "median_lifetime_ps": 1.1, "percent_of_heat_capacity_that_carries_half_the_heat": 1.6}, "frequency_below_which_heat_is_carried_cm-1": {"50%": 95, "90%": 330}, "percent_of_heat_by_frequency_cm-1": {"0 to 50": 29, "50 to 100": 22, "100 to 150": 15, "150 to 200": 9, "200 to 250": 6, "250 to 300": 7, "300 to 350": 4, "350 to 400": 2, "400 to 450": 2, "450 to 500": 1, "over 500": 4}, "percent_of_heat_by_branch": {"1": 19, "2": 18, "3": 10, "4": 7, "5": 6, "6": 4, "7 to 60": 36}, "modes_that_carry_the_most_heat": [{"branch": 2, "at": "q = (1/5, 0, 0)", "equivalent_wavevectors": 6, "frequency_cm-1": 35, "speed_km_per_s": 4.1, "lifetime_ps": 11, "percent_of_heat": 7.7}, {"branch": 1, "at": "q = (1/5, 0, 0)", "equivalent_wavevectors": 6, "frequency_cm-1": 23, "speed_km_per_s": 3.0, "lifetime_ps": 12, "percent_of_heat": 4.7}, {"branch": 1, "at": "q = (1/5, 0, 1/5)", "equivalent_wavevectors": 6, "frequency_cm-1": 35, "speed_km_per_s": 3.1, "lifetime_ps": 11, "percent_of_heat": 4.3}, {"branch": 2, "at": "q = (1/5, 0, 1/5)", "equivalent_wavevectors": 6, "frequency_cm-1": 42, "speed_km_per_s": 3.0, "lifetime_ps": 9.2, "percent_of_heat": 3.5}, {"branch": 3, "at": "q = (1/5, 0, 0)", "equivalent_wavevectors": 6, "frequency_cm-1": 57, "speed_km_per_s": 4.9, "lifetime_ps": 3.2, "percent_of_heat": 3.3}, {"branch": 3, "at": "q = (0, 0, 1/5)", "equivalent_wavevectors": 2, "frequency_cm-1": 51, "speed_km_per_s": 4.9, "lifetime_ps": 6.0, "percent_of_heat": 2.6}, {"branch": 2, "at": "q = (0, 0, 1/5)", "equivalent_wavevectors": 2, "frequency_cm-1": 28, "speed_km_per_s": 3.1, "lifetime_ps": 14, "percent_of_heat": 2.4}, {"branch": 1, "at": "q = (0, 1/5, 1/5)", "equivalent_wavevectors": 6, "frequency_cm-1": 42, "speed_km_per_s": 3.0, "lifetime_ps": 6.5, "percent_of_heat": 2.3}], "heat_capacity_weighted_anharmonic_linewidth_percent_of_frequency": 5.2, "cubic_forces_at_classical_thermal_displacements_percent_of_harmonic": 19, "four_phonon_percent_of_heat_carrying_phonons_scattering": 17, "tunnelling_percent_of_conductivity": 43}, "structure": {"cell": {"a": 9.768, "c": 7.836}, "sites": [["Tl", "3a", 0, 0, 0], ["Sc", "9d", 0.546, 0, 0], ["B", "3b", 0, 0, 0.5], ["B", "9e", 0.4571, 0, 0.5], ["O", "9e", 0.5962, 0, 0.5], ["O", "9e", 0.8597, 0, 0.5], ["O", "18f", 0.0162, 0.2069, 0.1745]], "relaxed_in": "r²SCAN", "starting_structure": "a calculated one from the Alexandria database"}, "ground_state": {"method": "r²SCAN", "program": "dft", "energy_above_hull_meV_per_atom": 21, "magnetic_order": "none"}, "notes_on_the_results": {"notes": ["The conductivity would be 13% higher without four-phonon scattering, and unchanged in the relaxation-time approximation.", "Our own correction for the longest sound waves, which phono3py's mesh samples poorly, gives 8% of the conductivity.", "The grains' walls are taken to scatter every phonon. The conductivity in grains includes 0.91 W/(m K) of tunnelling, which was calculated again with the walls' scattering added to the modes' widths. The values by axis within one grain include tunnelling.", "Tunnelling isn't calculated again for the mean values without four-phonon scattering and with one isotope of each element, but is held at 0.90 W/(m K).", "By the fitted force constants, the lowest optical mode at Γ is 75 cm⁻¹, with 49% of its kinetic energy on Tl, 26% on O (10% on O2) and 21% on Sc; and the lowest mode of the waves that double the cell, at q = (1/2, 0, 1/2), is 61 cm⁻¹, moving the atoms mostly perpendicular to c, with 82% of its kinetic energy on Tl and 13% on O (11% on O3). A mode can be low because its atoms are heavy, so these shares needn't show which atom is held most loosely.", "At 600 K its phonons are strongly damped. Heat then also shifts their frequencies, which is left out, and can change the value by a third or more.", "A separate calculation of its harmonic spectrum, by frozen waves, found no imaginary mode at its own wavevectors."]}, "run_times": {"this_property": ["Drawing of randomly displaced supercells: 3 s on 4 vCPUs (AMD EPYC).", "r²SCAN single point, 74 runs: from 8 s (60 atoms, 12 k-points) to 39 s (100 atoms, 9 k-points) on 16 vCPUs (Intel Xeon), summing to 25 min.", "r²SCAN DFPT permittivity and Born charges with their ground state (20 atoms, 80 k-points, further k-points of its own for the field's response): 29 s on 16 vCPUs (Intel Xeon).", "phono3py and FourPhonon, phonon Boltzmann transport with three-phonon scattering and randomly sampled four-phonon processes, after a fit of force constants to given forces (20 atoms, 375 three-phonon q-points): 4.9 min on 16 vCPUs (AMD EPYC).", "Together these used 8.1 vCPU-hours."]}}